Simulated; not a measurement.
{"formula": "SrGeIrO5", "space_group": "C2/c", "property": "Bader charges", "method": {"name": "r²SCAN, with Bader's analysis of the density", "program": "our DFT code", "known_error": "In our tests on over 100 crystals, our DFT code's and VASP's mean charges of an element differed by 0.01 e in the median, and by about 0.3 e at most, in perchlorates, where our DFT code's match a calculation with all the electrons."}, "notes": ["Sites are numbered by element in the order of the structure's list, and are given only where an element's atoms differ by 0.05 e or more.", "A Bader charge is not an oxidation state: in a salt it's usually smaller, and in an alloy it also counts how the atoms share the space.", "Our own script averages the atoms' charges, and gives any maximum of the density on a bond between two like atoms of a non-metal or metalloid to those atoms.", "Electrons between the atoms, as in an electride, count as an atom's unless the density has a maximum there.", "The values leave out spin–orbit coupling.", "The remaining notes are on the crystal's structure and ground state.", "Without a U, r²SCAN can turn an insulating oxide or halide with moments into a metal.", "r²SCAN can give a metal moments that are too large, or that the real one lacks, and can choose the wrong order."], "caution": "The crystal's structure or ground state is in some doubt; see the notes after the results.", "values": {"mean_charges_e": {"Sr": 1.66, "Ge": 2.43, "Ir": 1.81, "O": -1.18}, "charges_of_unlike_sites_e": {"O1": -0.96, "O2": -1.23, "O3": -1.24}, "mean_basin_volumes_Å3": {"Sr": 16.0, "Ge": 7.9, "Ir": 12.5, "O": 13.2}}, "structure": {"cell": {"a": 6.811, "b": 9.246, "c": 7.172, "beta": 114.92}, "sites": [["Sr", "4e", 0, 0.3399, 0.25], ["Ge", "4e", 0, 0.6929, 0.25], ["Ir", "4a", 0, 0, 0], ["O", "4e", 0, 0.0716, 0.25], ["O", "8f", 0.1052, 0.2057, 0.6065], ["O", "8f", 0.1902, 0.4269, 0.9287]], "relaxed_in": "r²SCAN", "starting_structure": "a calculated one from the Alexandria database"}, "ground_state": {"method": "r²SCAN", "program": "our DFT code", "energy_above_hull_meV_per_atom": 57, "magnetic_order": "ferromagnetic", "kind_of_order_is_decided_in_this_method": false}, "notes_on_the_results": {"notes": ["The remaining notes are on the crystal's structure and ground state.", "The magnetic order is undecided, since the lowest states are too close to rank with confidence.", "Spin–orbit coupling takes the ground state's density of states at the Fermi level from 0.29 to 0.14 per eV per atom."]}, "run_times": {"this_property": ["Our DFT code, r²SCAN single point with Bader charges (16 atoms, 504 k-points, spin-polarised): 1.8 min on 16 vCPUs (AMD EPYC)."]}}